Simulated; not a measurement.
{"formula": "SrCaCu2Sb2", "space_group": "P-3m1", "property": "band gap", "method": {"name": "HSE06, without phonons or spin–orbit coupling, but for the values that name the coupling", "program": "dft", "known_error": "In our tests on 80 compounds of Cu or Ag, HSE06 missed the measured gap by 0.35 eV on average, and was usually too narrow."}, "notes": ["HSE06's band edges were sought on its k-mesh, at points where the ground state's bands lie at or near their edges, and where its own levels pointed to a narrower gap. So a place that symmetry doesn't fix is usually taken from those bands, and is only rough.", "The change that spin–orbit coupling makes to the gap is from HSE06 made self-consistent with it.", "Coordinates of k are in the reciprocal axes of the conventional cell."], "caution": "The crystal's structure or ground state is in some doubt; see the notes after the results.", "structure": {"cell": {"a": 4.473, "c": 8.546}, "sites": [["Sr", "1a", 0, 0, 0], ["Ca", "1b", 0, 0, 0.5], ["Cu", "2d", "1/3", "2/3", 0.2691], ["Sb", "2d", "1/3", "2/3", 0.7389]], "relaxed_in": "r²SCAN", "starting_structure": "a calculated one from the Open Quantum Materials Database"}, "values": {"band_gap_eV": 0.33, "gap_type": "indirect", "valence_top_at": "Γ", "conduction_bottom_at": "near k = (0.48, 0, 0.37)", "least_direct_gap_eV": 1.05, "least_direct_gap_at": "Γ", "band_gap_with_spin_orbit_eV": 0.14, "least_direct_gap_with_spin_orbit_eV": 0.87}, "ground_state": {"method": "r²SCAN", "program": "dft", "energy_above_hull_meV_per_atom": 0, "band_gap_eV": 0.0, "band_gap_with_spin_orbit_eV": 0.0, "magnetic_order": "none"}, "notes_on_the_results": {"notes": ["The remaining notes are on the crystal's structure and ground state.", "The ground state's bands, in r²SCAN, touch or overlap only slightly, and that functional can close a real gap.", "Spin–orbit coupling takes the ground state's density of states at the Fermi level from 0.02 to 0.09 per eV per atom."]}, "run_times": {"this_property": ["HSE06 single point with band energies (6 atoms, 144 k-points, bands at 2 k-points): 32 s on 16 vCPUs (AMD EPYC).", "HSE06+SOC single point with band energies, 2 runs (6 atoms, 144 k-points): 3.8 min (bands at 1 k-point) and 4.2 min (bands at 4 k-points) on 16 vCPUs (AMD EPYC).", "Together these used 2.3 vCPU-hours."]}}